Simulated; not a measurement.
{"material": "amorphous Al₄₅Sr₃₃Hf₂₂ oxide", "family": "amorphous high-κ oxides", "design": {"base": "Al", "second": "Hf", "second_percent": 22, "third": "Sr", "third_percent": 33, "fourth": null, "fourth_percent": 0, "nitrogen": 0}, "nominal_atomic_percent": {"Al": 18.4, "Hf": 9.0, "O": 59.1, "Sr": 13.5}, "method": "One cell of this glass, which learned potentials quenched from the melt and DFT then relaxed. One cell's values scatter about the glass's. Springs kept the hot anions from pairing. So fast a quench leaves more disorder than a real glass has, and the composition may really crystallise or unmix. VASP then calculated the cells in r²SCAN+rVV10 at one k-point, without spin. A learned potential proposes how the ions follow a strain or a field, and directions in which it slides are pinned. That can leave one cell's modulus a fifth too high. The moduli are Voigt's averages, an upper bound. Neighbours are counted within 1.32 times the cation's usual distance to its three nearest anions, and their means are over the cations. The mean bond length averages each kind of bond's median. The formation energy is from the elements' crystals and molecules, with no correction. The electrons' responses are plain r²SCAN's. The spectrum is of independent electrons on a finer mesh, with the empty bands raised by HSE06's shift. Tauc's line is fitted where α is 30,000 to 200,000 per cm, and no gap is given where it ends well below the cells' lowest transitions. The index is at 633 nm, from ε∞ in a finite field, with that spectrum's dispersion.", "check_against_measurements": {"summary": "Against measurements on dense films and bulk glasses of oxides and oxynitrides, this method's mean error, and its root-mean-square error in a change, were: density 1% low and 5% (45 cases); Young's modulus 18% low and 21% (29 cases); index 1% high and 3% (34 cases); dielectric constant κ 3% low and 37% (76 cases); Tauc gap 13% low and 23% (31 cases, and 1 with no value). Over amorphous materials of all sorts, they were 1% high and 2% for 50 bond lengths, and 1% high and 13% for 53 coordination numbers. No formation energy or thermal conductivity was compared.", "properties": {"density": {"bar": "met", "least_change_taken_as_resolved": "12%"}, "Young's modulus": {"bar": "missed, with an error in a change of 21% (23% among films), against a bar of 11% and 64% for predicting no change", "least_change_taken_as_resolved": "26%"}, "refractive index": {"bar": "missed, with an error in a change of 4.1% among films, against a bar of 3.5% and 19% for predicting no change", "least_change_taken_as_resolved": "7%"}, "dielectric constant κ": {"bar": "missed, with an error in a change of 37% (45% among films), against a bar of 15% and 90% for predicting no change", "least_change_taken_as_resolved": "57%"}, "Tauc gap": {"bar": "missed, with an error in a change of 23%, against a bar of 9% and 39% for predicting no change", "least_change_taken_as_resolved": "26%"}, "mean bond length": {"bar": "missed, with an error in a change of 2.7% among films, against a bar of 2% and 22% for predicting no change", "least_change_taken_as_resolved": "4%"}, "mean coordination number": {"bar": "missed, with an error in a change of 13% (15% among films), against a bar of 10% and 69% for predicting no change", "least_change_taken_as_resolved": "17%"}}}, "atoms_in_the_cell": {"Al": 18, "Hf": 9, "O": 58, "Sr": 13}, "density_g_per_cm3": 4.997, "youngs_modulus_gpa": 78.797, "mean_coordination": 5.4, "mean_bond_length_angstrom": 2.19, "formation_energy_ev_per_atom": -3.371, "static_dielectric_constant": 12.124, "refractive_index": 1.765, "tauc_gap_ev": 5.481, "bulk_modulus_gpa": 69.612, "shear_modulus_gpa": 30.044, "electronic_dielectric_constant": 3.047, "hse06_gap_between_levels_at_gamma_ev": 4.782, "failures": [], "structure_from_the_learned_potential": {"cubic_cell_side_angstrom": 11.154, "positions_angstrom": {"Al": [[5.692, 4.385, 2.298], [4.85, 0.655, 8.824], [10.48, 5.372, 6.869], [6.135, 8.174, 6.2], [10.855, 3.621, 2.006], [8.637, 2.964, 3.76], [9.179, 7.457, 6.026], [7.857, 3.707, 0.814], [4.377, 6.813, 8.373], [2.88, 0.141, 1.112], [5.916, 0.849, 5.567], [2.209, 1.873, 9.8], [3.201, 7.808, 5.945], [4.528, 6.434, 3.562], [7.345, 2.357, 9.336], [3.643, 1.932, 6.692], [0.354, 10.638, 10.257], [2.358, 4.484, 8.091]], "Hf": [[6.332, 9.114, 9.288], [8.356, 2.58, 6.815], [3.69, 2.1, 3.67], [10.487, 6.225, 0.803], [4.122, 9.738, 3.474], [0.345, 8.768, 4.253], [1.396, 8.501, 1.342], [8.718, 8.989, 0.363], [9.557, 0.697, 1.595]], "O": [[8.389, 8.659, 9.54], [7.462, 3.584, 2.621], [8.709, 1.477, 8.564], [3.256, 1.38, 8.481], [6.885, 9.307, 7.332], [2.589, 1.03, 5.622], [11.137, 1.976, 1.543], [4.952, 2.334, 5.262], [3.343, 6.437, 4.859], [4.164, 5.573, 2.086], [10.29, 3.686, 3.662], [6.832, 3.236, 7.823], [5.074, 8.048, 3.068], [1.548, 10.332, 0.431], [0.791, 4.922, 1.58], [3.126, 1.519, 0.092], [5.562, 11.12, 4.051], [1.77, 3.538, 9.487], [9.48, 4.421, 1.179], [10.867, 8.219, 0.225], [8.045, 3.701, 10.169], [10.508, 5.73, 10.112], [9.918, 10.685, 11.04], [2.404, 7.285, 0.279], [7.969, 3.684, 5.208], [8.312, 10.247, 1.929], [8.216, 1.85, 0.78], [5.042, 0.68, 7.07], [1.702, 8.722, 5.711], [9.941, 9.009, 5.657], [4.852, 2.806, 2.255], [1.035, 5.405, 7.3], [6.681, 9.397, 0.1], [2.255, 8.935, 3.16], [5.9, 5.37, 3.853], [0.683, 1.085, 9.684], [3.337, 3.637, 6.935], [4.624, 10.15, 9.246], [3.432, 5.531, 9.035], [0.182, 7.398, 2.731], [5.601, 7.32, 9.553], [2.814, 0.487, 2.862], [4.192, 10.104, 1.433], [7.581, 7.651, 5.262], [6.06, 1.325, 9.859], [9.445, 6.673, 7.577], [3.144, 7.869, 7.717], [9.933, 3.758, 7.279], [10.218, 6.213, 5.234], [0.437, 9.675, 8.807], [6.468, 4.878, 0.782], [7.638, 0.861, 5.913], [9.085, 1.291, 3.527], [8.648, 7.109, 1.135], [2.164, 3.223, 3.659], [5.485, 6.733, 6.994], [4.586, 8.888, 5.508], [10.92, 10.347, 3.307]], "Sr": [[8.004, 6.032, 9.476], [6.13, 0.539, 1.086], [10.44, 3.139, 9.705], [5.59, 4.518, 6.092], [9.291, 10.258, 7.947], [0.937, 7.318, 9.051], [2.906, 4.635, 0.335], [2.455, 10.282, 7.501], [1.236, 5.324, 4.15], [4.907, 7.621, 0.722], [8.236, 10.249, 4.286], [0.628, 1.36, 4.096], [8.211, 5.923, 3.435]]}}, "structure_relaxed_by_dft": {"cubic_cell_side_angstrom": 11.139, "positions_angstrom": {"Al": [[5.693, 4.367, 2.302], [4.859, 0.663, 8.764], [10.524, 5.416, 6.872], [6.13, 8.194, 6.167], [10.849, 3.592, 1.97], [8.636, 2.981, 3.736], [9.105, 7.487, 6.091], [7.831, 3.71, 0.788], [4.433, 6.787, 8.375], [2.83, 0.132, 1.103], [5.928, 0.908, 5.509], [2.196, 1.847, 9.742], [3.208, 7.764, 5.968], [4.539, 6.442, 3.551], [7.351, 2.393, 9.283], [3.658, 1.964, 6.669], [0.335, 10.632, 10.272], [2.395, 4.511, 8.129]], "Hf": [[6.344, 9.114, 9.265], [8.404, 2.629, 6.763], [3.657, 2.04, 3.684], [10.506, 6.214, 0.808], [4.077, 9.708, 3.469], [0.271, 8.532, 4.428], [1.295, 8.555, 1.492], [8.695, 8.956, 0.368], [9.454, 0.726, 1.503]], "O": [[8.379, 8.634, 9.525], [7.451, 3.595, 2.602], [8.723, 1.522, 8.511], [3.251, 1.365, 8.432], [6.895, 9.318, 7.295], [2.619, 1.074, 5.556], [11.082, 1.939, 1.486], [4.953, 2.391, 5.228], [3.382, 6.396, 4.879], [4.124, 5.552, 2.107], [10.284, 3.712, 3.627], [6.884, 3.307, 7.779], [5.06, 8.044, 3.022], [1.434, 10.372, 0.523], [0.819, 4.858, 1.516], [3.095, 1.508, 0.076], [5.477, 0.017, 4.024], [1.808, 3.527, 9.493], [9.471, 4.411, 1.154], [10.778, 8.262, 0.324], [8.082, 3.708, 10.139], [10.527, 5.772, 10.081], [9.835, 10.697, 10.947], [2.286, 7.37, 0.375], [7.995, 3.758, 5.172], [8.309, 10.229, 1.924], [8.09, 1.856, 0.742], [5.071, 0.728, 7.022], [1.668, 8.62, 5.818], [9.89, 9.046, 5.828], [4.793, 2.808, 2.244], [1.068, 5.464, 7.386], [6.655, 9.416, 0.083], [2.234, 8.837, 3.299], [5.925, 5.391, 3.816], [0.665, 1.075, 9.629], [3.351, 3.662, 6.948], [4.625, 10.15, 9.207], [3.476, 5.539, 9.081], [0.148, 7.276, 2.753], [5.634, 7.316, 9.555], [2.778, 0.433, 2.853], [4.103, 10.046, 1.404], [7.572, 7.679, 5.204], [6.05, 1.367, 9.797], [9.255, 6.506, 7.522], [3.214, 7.867, 7.74], [10.057, 3.737, 7.144], [10.382, 6.451, 5.266], [0.491, 9.629, 8.857], [6.403, 4.821, 0.734], [7.656, 0.953, 5.814], [9.11, 1.309, 3.462], [8.608, 7.056, 1.094], [2.114, 3.146, 3.519], [5.52, 6.747, 6.98], [4.559, 8.875, 5.482], [10.876, 10.117, 3.421]], "Sr": [[7.957, 6.033, 9.547], [6.036, 0.511, 1.035], [10.469, 3.206, 9.629], [5.618, 4.547, 6.057], [9.346, 10.267, 8.015], [1.115, 7.312, 9.187], [2.994, 4.26, 0.512], [2.457, 10.249, 7.497], [1.304, 5.266, 4.06], [4.754, 7.601, 0.677], [8.302, 10.245, 4.292], [0.586, 1.249, 4.031], [8.227, 5.957, 3.409]]}}, "run_times": ["melt and quench on the learned potential PET-MAD-S 1.6 (with VASP's single points, to correct its pressure), 6 runs (97 to 100 atoms): 6,326 to 8,059 s each on 4 vCPUs (AMD EPYC).", "r²SCAN+rVV10 relaxation in VASP, 6 runs (97 to 100 atoms): 188 to 840 s each on 16 vCPUs (AMD EPYC, Intel Xeon).", "r²SCAN response to a field in VASP, 4 runs (98 to 100 atoms): 892 to 1,759 s each on 16 vCPUs (AMD EPYC, Intel Xeon).", "r²SCAN+rVV10 force constants in VASP, 4 runs (98 to 100 atoms): 432 to 800 s each on 16 vCPUs (AMD EPYC, Intel Xeon).", "r²SCAN+rVV10 elastic constants in VASP, 6 runs (97 to 100 atoms): 815 to 2,261 s each on 16 vCPUs (AMD EPYC, Intel Xeon).", "HSE06 levels in VASP, 4 runs (98 to 100 atoms): 155 to 188 s each on 16 vCPUs (AMD EPYC, Intel Xeon).", "r²SCAN optical spectrum in VASP, 4 runs (98 to 100 atoms): 323 to 684 s each on 16 vCPUs (AMD EPYC)."]}